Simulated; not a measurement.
{"material": "amorphous Sb₅₀As₁₁Se₃₉", "nominal_atomic_percent": {"As": 11.0, "Sb": 50.0, "Se": 39.0}, "how_its_cells_were_made": "A learned potential (a NEP) cooled 6 melts of about 100 atoms (starting temperature 1200 K) at 0.7 to 2.1 K/ps, under 0.3 GPa, and another, PET-MAD, annealed them. VASP, in r²SCAN+rVV10 without spin, then relaxed each glass's atoms and volume at 0 K. The melts were cooled under a load, which was chosen to bring six trial glasses near their measured densities. So fast a quench leaves more disorder than a real glass has, and the composition may really crystallise or unmix.", "cell": "Number 5 of 6. One cell's values scatter about the glass's.", "atoms_in_the_cell": {"As": 11, "Sb": 49, "Se": 38}, "structure": {"method": "A learned potential's quench, last relaxed in r²SCAN+rVV10 by our DFT code.", "cubic_cell_side_angstrom": 14.359, "positions_angstrom": {"As": [[10.33, 9.17, 0.28], [9.56, 11.31, 13.65], [2.64, 12.28, 1.11], [3.81, 3.57, 13.3], [10.64, 8.67, 7.58], [3.68, 13.89, 13.99], [12.42, 8.9, 13.34], [7.74, 0.56, 3.86], [8.35, 0.31, 7.81], [9.87, 8.04, 5.33], [8.0, 6.29, 5.49]], "Sb": [[6.16, 1.13, 0.15], [7.71, 3.15, 4.76], [4.09, 13.18, 3.2], [10.14, 13.82, 4.11], [12.07, 6.5, 5.31], [3.02, 6.18, 13.44], [2.89, 3.3, 1.53], [13.4, 5.62, 12.7], [7.95, 10.91, 5.71], [13.25, 8.73, 6.73], [3.96, 9.93, 0.93], [8.58, 2.51, 1.04], [6.19, 5.25, 1.36], [1.53, 9.9, 9.0], [5.63, 9.45, 9.98], [1.47, 2.48, 4.54], [9.23, 6.78, 13.91], [1.36, 0.33, 13.09], [8.64, 12.12, 9.76], [11.4, 8.67, 10.83], [0.74, 4.14, 8.16], [10.79, 0.54, 6.71], [2.43, 2.33, 11.3], [8.83, 9.82, 11.55], [11.12, 5.44, 8.58], [10.28, 1.95, 10.94], [6.08, 3.75, 11.76], [1.08, 6.84, 2.98], [13.87, 12.92, 6.47], [13.77, 13.34, 10.58], [1.13, 8.96, 11.78], [8.76, 6.19, 2.34], [12.13, 0.61, 2.42], [9.16, 11.33, 3.11], [10.48, 3.18, 5.58], [3.82, 4.03, 5.54], [1.51, 10.49, 3.98], [6.12, 8.03, 4.55], [6.63, 13.12, 1.78], [5.16, 12.76, 12.05], [2.91, 13.74, 8.5], [6.53, 6.23, 7.74], [6.44, 7.53, 13.92], [10.22, 11.33, 7.42], [11.6, 9.81, 2.67], [6.77, 2.45, 7.4], [6.75, 13.55, 5.96], [12.3, 2.02, 13.04], [12.23, 11.6, 13.28]], "Se": [[0.91, 1.69, 0.87], [4.66, 1.92, 2.67], [3.88, 8.74, 8.29], [2.4, 11.96, 10.36], [7.32, 14.2, 12.45], [11.71, 2.9, 8.96], [0.54, 0.55, 8.69], [1.75, 6.45, 11.21], [12.8, 6.6, 2.83], [10.52, 6.14, 11.02], [4.4, 0.67, 10.46], [14.28, 14.23, 4.27], [11.17, 13.95, 10.35], [5.72, 6.34, 11.66], [11.59, 3.05, 3.25], [8.31, 3.96, 13.17], [6.18, 11.19, 14.31], [7.66, 8.24, 8.8], [10.15, 0.61, 0.3], [13.66, 6.28, 8.75], [1.89, 11.88, 6.52], [3.1, 1.6, 6.32], [1.66, 8.23, 5.22], [1.1, 9.03, 1.61], [4.27, 10.61, 3.9], [14.04, 3.42, 11.49], [12.76, 11.86, 1.46], [7.61, 8.59, 2.46], [4.64, 6.35, 3.14], [3.45, 9.67, 12.61], [2.87, 5.44, 7.51], [12.97, 10.76, 5.02], [7.96, 4.29, 8.87], [11.73, 4.21, 14.27], [0.78, 5.44, 0.32], [13.08, 11.15, 9.49], [14.02, 3.8, 5.82], [6.22, 11.7, 8.77]]}}, "density": {"method": "The volume that VASP's r²SCAN+rVV10 gave after the learned potential's quench.", "known_error": "It was about 4% under the measured density in 32 chalcogenide glasses and films.", "g_per_cm3": 5.49}, "thermal_conductivity": {"method": "Calculated by the harmonic theory of Allen and Feldman, in r²SCAN+rVV10 without spin, by our plane-wave PAW DFT code. That relaxed the cell's atoms again at its volume, to 0.003 eV/Å, and found its force constants by perturbation theory, at 300 eV and Γ. They were interpolated to 4×4×4 wavevectors, with the long-ranged forces of the Born charges. A mode's diffusivity sums its couplings to the others by the heat flux, and we gave that sum's delta function a Gaussian's standard deviation of 0.34 meV, which is four spacings of the lower half of the modes. The modes have Bose–Einstein statistics, and the structure is frozen at every temperature. Anharmonicity, the long free paths of sound waves, any electrons' heat and a film's interfaces are left out.", "known_error": "It usually reads low, and it failed its check on changes. For about 35 chalcogenide glasses and films at room temperature, it gave a median of about 0.75 of the measured value, and 0.6 to 1.15 for eight in ten. Most bulk selenides read about 0.7, as did Ge₂Sb₂Te₅, the best-measured film, while one laboratory's films and two Te-rich glasses mostly read high. It followed the changes among bulk Ge–Ga–Se glasses, but among like tellurides it did worse than assuming none. Other temperatures are unchecked, and many such glasses soften or crystallise below 600 K.", "at_300_k_w_per_m_k": 0.164, "along_x_y_and_z_at_300_k_w_per_m_k": [0.146, 0.175, 0.171], "by_temperature_w_per_m_k": {"100 K": 0.148, "150 K": 0.157, "200 K": 0.161, "250 K": 0.163, "300 K": 0.164, "400 K": 0.165, "500 K": 0.165, "600 K": 0.166}}, "dielectric_response": {"method": "Perturbation theory in r²SCAN+rVV10 by our DFT code, on one shifted k-point, with the ions' part from the harmonic modes at Γ. One soft mode can dominate that part in a cell.", "known_error": "These weren't checked against measurements, and defect levels in a quenched cell's gap can inflate them. In 99 chalcogenide cells the electronic constant was a median 6% above that of a method in VASP, and the static one 9%. In this cell, the program warned that the k-points may be too few for this response.", "electronic_dielectric_constant": 15.9, "static_dielectric_constant": 37.1, "mean_born_charges_e": {"As": -0.88, "Sb": 2.1, "Se": -2.45}}, "notes_on_the_results": {"remarks": ["2 of the 6 melts showed Bragg peaks at first, and ended amorphous only when cooled again, faster."]}, "run_times": ["r²SCAN+rVV10 relaxation, perturbation theory with a field and Allen–Feldman sums in our DFT code (98 atoms): 1,024 s on 16 vCPUs (AMD EPYC)."]}